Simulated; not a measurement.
{"formula": "Bi3SbO7", "space_group": "P-1", "property": "point defect", "of": {"defect": "interstitial H"}, "method": {"name": "r²SCAN supercell at one k-point, searched from several starting structures in PBEsol, corrected for its size, and set against HSE06's band edges", "program": "VASP 6.6.1, with our DFT code for the band edges and the permittivity, and pydefect 0.10.1 for the correction", "known_error": "Hydrogen's levels were 0.07 eV from measured ones on average in eight semiconductors, though in wide gaps it came out deep where a shallow state is also seen; formation energies were 0.5 eV off for Schottky and Frenkel pairs, nearly all in halides, and a like calculation of neutral oxygen vacancies was 0.8 eV off."}, "notes": ["Charges from +1 to −1 were calculated, in a supercell of 66 atoms whose images lie 10.0 Å apart. There, at one mean-value k-point, away from Γ, VASP relaxed eleven defect structures with PBEsol, and then, with r²SCAN, the best at each charge that the defect held. A relaxation stops, often at its first step in the second functional, once it is predicted to gain under 4 meV more in the first or 8 meV in the second, and that gain is counted. One that runs out of steps may have up to 50 meV left. The size correction (after Kumagai and Oba) uses a static permittivity of 18 to 54 by axis.", "Only its likeliest places were calculated, so a lower one may have been missed. Only the nearest neighbours are listed, so longer bonds may be left out. In such a compound of Bi, HSE06's gap may be too wide as well as too narrow, and the levels' depths err with it. The edges' error also passes into the formation energies of charged states, and of those with a shallow or localised carrier.", "The remaining notes are on the crystal's structure and ground state.", "With spin–orbit coupling a gap in r²SCAN is usually too narrow, so it needn't be nearer the real one than the gap without."], "values": {"host_band_gap_eV": 3.53, "stable_charges": [1, -1], "transition_levels": [{"charges": "+1/-1", "above_valence_band_eV": 2.79, "below_conduction_band_eV": 0.74}], "formation_energy_with_fermi_level_at_valence_band_top_eV": {"+1": -1.34, "-1": 4.22}, "formation_energy_with_fermi_level_in_mid_gap_eV": 0.42, "growth_for_these_energies": {"favours_the_defect": "most", "chemical_potentials_from_elements_at_0_K_eV": {"H": -0.71}, "in_equilibrium_with": ["H₂ gas at 1000 K and 1 bar"]}}, "structure": {"cell": {"a": 6.643, "b": 7.032, "c": 7.62, "alpha": 73.5, "beta": 89.24, "gamma": 75.84}, "sites": [["Bi", "2i", 0.2611, 0.543, 0.3678], ["Bi", "2i", 0.2647, 0.4962, 0.8777], ["Bi", "2i", 0.4883, 0.009, 0.2557], ["Sb", "1a", 0, 0, 0], ["Sb", "1b", 0, 0, 0.5], ["O", "2i", 0.0942, 0.9279, 0.2687], ["O", "2i", 0.1118, 0.7026, 0.6189], ["O", "2i", 0.1141, 0.7017, 0.0355], ["O", "2i", 0.2738, 0.0576, 0.524], ["O", "2i", 0.2741, 0.0499, 0.9424], ["O", "2i", 0.4703, 0.3775, 0.1839], ["O", "2i", 0.4722, 0.3381, 0.6371]], "relaxed_in": "r²SCAN", "starting_structure": "a measured one from the Crystallography Open Database"}, "ground_state": {"method": "r²SCAN", "program": "our DFT code", "energy_above_hull_meV_per_atom": 0, "magnetic_order": "none"}, "notes_on_the_results": {"notes": ["Aligned by the mean electrostatic potential, HSE06's valence-band top lies 0.51 eV below r²SCAN's, and its conduction-band bottom 0.22 eV above r²SCAN's, whose gap is 2.80 eV with the supercell's settings. These values leave out spin–orbit coupling, which narrows the ground state's gap by 0.25 eV. Unless it is said below, a deep level stays put while those edges move, so its depth changes by that edge's shift.", "The level (+1/−1) takes more than one electron at once (negative U), and there the charge 0 lies 0.73 eV higher by a hydrogen-like estimate.", "At a charge of +1, it has 1 O at 1.01 Å. At a charge of −1, it has 3 Bi at 2.11 to 2.46 Å and 2 O at 2.43 to 2.47 Å.", "H₂ is taken as no richer than at 1000 K and 1 bar, and all else is at 0 K. Steam and hydrogen's other gaseous compounds are counted only as solids at 0 K, so in a crystal that hydrogen reduces easily the true formation energy is higher. With the Fermi level less than 1.34 eV above the valence-band top its energy is below zero, so it would form until it had pushed the Fermi level back.", "The remaining notes are on the crystal's structure and ground state.", "Without spin–orbit coupling, a wide gap in r²SCAN of an oxide of Bi is typically within about 10% of the measured edge of absorption."]}, "run_times": {"this_property": ["Our DFT code, r²SCAN single point (22 atoms, 36 k-points): 13 s on 4 vCPUs (Intel Xeon 6975P-C).", "Our DFT code, HSE06 single point with band energies (22 atoms, 36 k-points, bands at 3 k-points): 4.4 min on 16 vCPUs (AMD EPYC).", "Our DFT code, r²SCAN single point with band energies (22 atoms, 60 k-points, bands at 4 k-points): 10 s on 16 vCPUs (AMD EPYC).", "Our DFT code, r²SCAN DFPT Γ-point phonons, permittivity and Born charges with their ground state (22 atoms, 48 k-points, further k-points of its own for the field's response): 2.1 min on 16 vCPUs (AMD EPYC).", "pydefect, finite-size charge corrections, 11 runs: 2 to 3 s each on 4 vCPUs (AMD EPYC), summing to 29 s.", "Its runs, timed or not, include those on the perfect crystal, and any on an element, but not those behind its hull of competing phases."]}}